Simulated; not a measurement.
{"formula": "Ca8Ga2Si", "space_group": "C2/m", "property": "plasma frequency and Fermi velocity", "method": {"name": "r²SCAN", "program": "The DFT code and BoltzTraP2 26.3.1", "known_error": "In our tests on 28 metals, its plasma frequencies missed the measured ones by 13% in the median and were mostly too high, most of all in the magnets Fe and FeSn, at 1.7 and 2.6 times the measured."}, "notes": ["BoltzTraP2 interpolated the bands from 524 irreducible k-points. The sums over the Fermi surface are at 300 K, without spin–orbit coupling. The plasma frequency is Drude's, unscreened. All electrons are taken to have one mean free path λ, which isn't calculated. Correlations that make electrons heavier are left out.", "These are the figures of the magnetic order that is given, and can change much with that order."], "caution": "The crystal's structure or ground state is in some doubt; see the notes after the results.", "values": {"plasma_frequency_eV": 1.86, "rms_fermi_velocity_1e5_m_per_s": 3.21, "resistivity_times_mean_free_path_1e-16_ohm_m2": 49.2, "lowest_plasma_frequency_eV": 1.64, "highest_plasma_frequency_eV": 1.96, "resistivity_times_mean_free_path_along_best_axis_1e-16_ohm_m2": 44.3, "resistivity_times_mean_free_path_along_worst_axis_1e-16_ohm_m2": 58.7, "spin_polarisation_of_current_percent": 67}, "structure": {"cell": {"a": 18.584, "b": 5.221, "c": 7.268, "beta": 109.15}, "sites": [["Ca", "4i", 0.0951, 0, 0.4373], ["Ca", "4i", 0.1645, 0, 0.9594], ["Ca", "4i", 0.2919, 0, 0.6886], ["Ca", "4i", 0.4714, 0, 0.2066], ["Ga", "4i", 0.3201, 0, 0.3002], ["Si", "2a", 0, 0, 0]], "relaxed_in": "r²SCAN", "starting_structure": "a calculated one from the Alexandria database"}, "ground_state": {"method": "r²SCAN", "program": "dft", "energy_above_hull_meV_per_atom": 40, "magnetic_order": "ferromagnetic"}, "notes_on_the_results": {"notes": ["The plasma frequency is 1.64 eV at 16° from c and 1.96 across that direction, with a root mean square of 1.86.", "The resistivity times λ is 44.3 × 10⁻¹⁶ Ω m² along b, 46.8 at 16° from [101] and 58.7 at 20° from c, with a harmonic mean of 49.2.", "The mean plasma frequency is 1.70 eV for the majority spin and 0.75 eV for the minority spin, which add in squares. In these sums the two spins have 0.32 and 0.07 states per eV and atom, with root-mean-square velocities of 3.23 and 3.09 × 10⁵ m/s. With one relaxation time, the current's spin polarisation is 67%, in favour of the majority spin.", "The remaining notes are on the crystal's structure and ground state.", "DFT often gives a metal weak moments that the real one lacks, so this one's may not be real."]}, "run_times": {"this_property": ["r²SCAN single point with band energies, 5 runs (11 atoms, 315 k-points, spin-polarised): from 36 s (bands at 70 k-points) to 66 s (bands at 524 k-points) on 16 vCPUs (AMD EPYC), summing to 4.0 min.", "BoltzTraP2, band interpolation and Boltzmann transport, 3 runs (11 atoms): from 3 s (7 bands, 70 irreducible k-points) to 4 s (8 bands, 524 irreducible k-points) on 4 vCPUs (AMD EPYC), summing to 10 s.", "Together these used 65 vCPU-minutes."]}}